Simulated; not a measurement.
{"material": "amorphous SiO₂/largely crystalline HfO₂ with an oxide layer of 75% Lu and 25% Ca", "family": "dipole layers between amorphous silica and largely crystalline hafnia", "design": {"dopant": "Ca", "codopant": "Lu", "share": 75}, "added_cations_1e14_per_cm2": {"Ca": 1.81, "Lu": 5.44}, "method": "Learned potentials made this structure. NEP89 quenched the two films, and PET-MAD relaxed them, and then, with every mass set to 25 u, melted the middle of the stack at 5000 K, held it at 3200 K for 4.5 ps, cooled it to 1400 K in 9 ps and then to 100 K, and relaxed it. r²SCAN at 500 eV (PAW, Γ point, dipole correction) then relaxed it for up to 12 steps, towards 0.12 eV/Å. Atoms tagged 0 stayed where the potentials put them, and those tagged 2 moved as one body. The undoped stacks' and crystalline oxides' values were calculated beforehand in the DFT code, with the same PAW files. A threshold shift is the vacuum step of a blank, which is the same stack with a layer of HfO₂, less this stack's.", "check_against_measurements": "This method missed its check: for six elements, differences between mean shifts were 0.32 V off, where 0.25 was allowed and predicting no change gives 0.44. That supports a large change's direction, and not its size. The other quantities are unchecked. No measured shift was compared for Ca. No measured shift was compared for Lu.", "limits": "There is no silicon channel, gate metal or fixed charge, and the layer was put at the interface by hand. The potentials have no explicit long-range electrostatics. PET-MAD's energies favour large dipoles more than r²SCAN's do, so it probably exaggerates differences between layers. The slab's free faces can set its gap. The melt's height is fixed by an assumed volume for each oxide, which the added thickness mostly repeats.", "note": "This is one small glass. Its step scatters from glass to glass by 0.6 to 1.2 V, depending on the layer, so only the mean of many is a prediction. A state's shares are as the DFT code divides it among the atoms, and another division would give other shares.", "zero_of_the_shifts": "The blank only adds HfO₂ to HfO₂, which should shift nothing, yet its vacuum step lies 0.26 ± 0.05 V from that of the stack with no layer, for an unknown cause. So the zero of these shifts is unsure by about that much, and those from the blank were mostly more negative than the measured ones.", "threshold_shift_of_all_cells_V": {"mean": -0.442, "standard_error": 0.078, "cells": 128, "mean_from_the_stack_with_no_layer": -0.178}, "r2SCAN": {"vacuum_step_hafnia_less_silica_eV": -1.084, "slab_gap_eV": 4.106, "highest_filled_state_shares": {"O": 0.8, "Si": 0.01, "Hf": 0.01, "Lu": 0.17, "Ca": 0.0}, "lowest_empty_state_shares": {"O": 0.4, "Si": 0.0, "Hf": 0.6, "Lu": 0.0, "Ca": 0.0}, "threshold_shift_V": -0.487, "largest_force_left_eV_per_angstrom": 0.105, "dopants": {"Ca": {"effective_coordination_number": 4.43, "oxygen_bond_angstrom": 2.331, "share_of_its_oxygens_on_Si": 0.7, "share_of_its_oxygens_on_Hf": 0.4}, "Lu": {"effective_coordination_number": 5.04, "oxygen_bond_angstrom": 2.166, "share_of_its_oxygens_on_Si": 0.48, "share_of_its_oxygens_on_Hf": 0.52}}, "Si_O_Si_bridges": 40, "oxygens_on_one_Si": 15, "O_O_bonds": 0}, "structure_from_the_learned_potentials": {"cell_angstrom": [10.5, 10.5, 29.0], "elements": "O Si Si O O Si Si O O Si O O O O O O Si Si O O O O O Si O O O O O Si O O Si Si Si O O O O O Si O Si O O Si O Si O O O O O O Si Si Si O Si O Si O O O O O Si Si Si O O O O O O O Hf O O Hf Hf O Hf O Hf O O Hf O O O Hf O O Hf O Hf O O Hf O O O O Hf O O O Hf Hf O O O Hf O Hf O Hf O O O Hf O Hf O Hf O O O Hf O O Hf O O Hf O Hf O O O Hf O O Lu O O O Lu Lu O O O O Ca Lu Lu O Ca Lu O O O", "tags": "0111011010010010000011001111000001011000110100110100011000110100110110001221211212112121121222211112112222122112222121112112211212111221221121221111111111111111111", "positions_angstrom": [[3.617, 1.126, 7.44], [3.527, 4.202, 15.475], [7.165, 10.324, 13.662], [8.577, 0.261, 10.629], [2.63, 7.328, 5.614], [4.58, 9.445, 12.475], [1.34, 1.434, 10.873], [6.095, 4.151, 5.85], [5.814, 6.282, 10.805], [1.507, 3.139, 6.236], [9.418, 0.23, 6.067], [1.909, 8.18, 10.065], [2.141, 4.634, 5.997], [0.182, 6.115, 6.059], [1.494, 2.446, 12.118], [10.441, 2.784, 5.904], [6.279, 2.517, 6.041], [1.749, 6.162, 6.39], [7.219, 9.412, 6.919], [8.988, 1.961, 7.99], [1.068, 10.392, 11.249], [3.016, 5.502, 16.301], [2.459, 2.173, 5.34], [8.832, 9.543, 7.02], [5.192, 3.698, 12.513], [4.618, 8.648, 11.05], [8.646, 6.177, 16.17], [1.523, 8.359, 12.813], [9.32, 8.074, 6.624], [2.61, 7.685, 8.709], [4.846, 8.746, 6.38], [6.202, 2.205, 7.64], [6.778, 5.261, 6.841], [8.546, 9.226, 11.228], [9.443, 6.507, 6.995], [0.087, 1.717, 9.88], [7.306, 4.291, 13.693], [1.699, 2.822, 7.831], [9.465, 6.393, 8.627], [7.808, 2.2, 5.589], [1.275, 2.824, 13.75], [4.315, 8.5, 13.729], [3.26, 8.761, 6.157], [7.897, 8.067, 10.279], [5.09, 1.649, 5.324], [9.194, 1.832, 6.365], [2.744, 1.674, 9.972], [1.144, 8.769, 11.357], [9.324, 9.931, 8.519], [8.777, 5.643, 11.053], [3.969, 6.852, 9.023], [2.619, 8.9, 7.634], [6.53, 4.688, 8.341], [2.6, 3.679, 14.235], [5.814, 3.689, 13.99], [3.077, 2.262, 8.467], [6.088, 8.315, 7.286], [6.265, 6.781, 6.796], [9.031, 6.889, 10.141], [1.16, 1.382, 14.492], [3.602, 1.123, 5.809], [6.196, 2.951, 10.203], [8.343, 5.433, 6.496], [1.749, 6.509, 7.997], [10.035, 8.28, 10.995], [3.782, 2.859, 16.407], [5.746, 3.326, 8.718], [9.336, 0.899, 9.253], [5.147, 7.486, 10.028], [5.972, 8.356, 8.919], [3.092, 10.142, 5.307], [4.138, 3.494, 8.567], [4.185, 9.585, 19.711], [0.335, 7.882, 21.67], [0.384, 9.633, 23.625], [6.481, 0.92, 17.753], [1.749, 9.631, 22.15], [9.102, 7.862, 18.157], [8.51, 2.564, 16.208], [6.998, 2.624, 22.168], [0.069, 7.866, 19.614], [5.587, 0.879, 21.68], [8.088, 2.655, 18.176], [4.265, 2.788, 19.559], [9.59, 4.375, 23.26], [3.62, 10.055, 15.974], [8.442, 9.629, 23.69], [0.11, 4.341, 19.572], [1.515, 6.247, 19.992], [8.11, 4.374, 21.882], [4.982, 4.724, 14.94], [6.998, 6.125, 22.168], [3.185, 9.629, 23.684], [8.444, 6.129, 23.69], [1.749, 2.63, 22.147], [6.547, 7.901, 17.891], [5.291, 7.834, 19.441], [4.224, 5.9, 19.267], [3.983, 0.826, 18.025], [7.001, 9.626, 22.164], [1.514, 9.546, 19.932], [3.818, 7.925, 17.836], [5.628, 2.625, 23.641], [5.583, 4.374, 21.682], [1.748, 6.131, 22.15], [2.864, 7.882, 21.866], [9.247, 4.366, 17.992], [8.113, 7.876, 21.877], [9.588, 7.877, 23.26], [5.511, 4.348, 19.604], [6.713, 6.172, 19.981], [5.584, 7.87, 21.681], [8.443, 2.624, 23.694], [9.59, 0.878, 23.259], [5.629, 6.123, 23.641], [2.754, 9.679, 18.205], [0.333, 4.38, 21.668], [5.345, 0.897, 19.56], [9.444, 9.625, 19.802], [10.498, 3.735, 14.059], [0.385, 2.63, 23.626], [5.077, 0.993, 16.129], [6.766, 2.538, 19.972], [4.331, 4.378, 23.262], [5.628, 9.627, 23.631], [2.544, 6.224, 18.124], [9.463, 6.08, 19.772], [2.867, 0.879, 21.864], [9.464, 2.615, 19.728], [4.332, 7.878, 23.262], [9.132, 0.841, 18.017], [6.7, 4.361, 17.992], [0.068, 0.854, 19.556], [2.862, 4.383, 21.866], [0.384, 6.129, 23.626], [8.002, 9.616, 18.249], [0.338, 0.884, 21.668], [4.333, 0.877, 23.261], [8.536, 9.485, 16.29], [1.433, 2.571, 20.054], [8.115, 0.877, 21.874], [8.06, 6.039, 18.206], [3.186, 2.63, 23.677], [3.186, 6.132, 23.681], [8.852, 4.292, 15.14], [8.058, 9.142, 12.766], [3.462, 0.132, 12.496], [6.247, 10.055, 15.033], [9.669, 0.72, 15.561], [2.61, 2.54, 18.223], [5.693, 2.213, 14.658], [1.529, 4.418, 18.136], [8.312, 0.876, 13.946], [1.194, 7.811, 17.812], [5.069, 8.118, 15.74], [2.23, 9.888, 14.211], [9.936, 7.951, 16.179], [5.959, 10.452, 12.5], [4.672, 1.82, 11.605], [6.859, 4.674, 11.429], [6.689, 9.688, 19.928], [1.358, 0.767, 17.975], [0.54, 9.466, 15.371]]}, "structure_after_r2SCAN": {"cell_angstrom": [10.5, 10.5, 29.0], "elements": "O Si Si O O Si Si O O Si O O O O O O Si Si O O O O O Si O O O O O Si O O Si Si Si O O O O O Si O Si O O Si O Si O O O O O O Si Si Si O Si O Si O O O O O Si Si Si O O O O O O O Hf O O Hf Hf O Hf O Hf O O Hf O O O Hf O O Hf O Hf O O Hf O O O O Hf O O O Hf Hf O O O Hf O Hf O Hf O O O Hf O Hf O Hf O O O Hf O O Hf O O Hf O Hf O O O Hf O O Lu O O O Lu Lu O O O O Ca Lu Lu O Ca Lu O O O", "tags": "0111011010010010000011001111000001011000110100110100011000110100110110001221211212112121121222211112112222122112222121112112211212111221221121221111111111111111111", "positions_angstrom": [[3.617, 1.126, 7.44], [3.742, 4.133, 15.322], [7.276, 10.276, 13.54], [8.585, 0.266, 10.617], [2.63, 7.328, 5.614], [4.671, 9.438, 12.389], [1.383, 1.39, 10.842], [6.095, 4.151, 5.85], [5.883, 6.272, 10.756], [1.507, 3.139, 6.236], [9.418, 0.23, 6.067], [1.914, 8.165, 10.058], [2.141, 4.634, 5.997], [0.182, 6.115, 6.059], [1.568, 2.434, 12.046], [10.441, 2.784, 5.904], [6.279, 2.517, 6.041], [1.749, 6.162, 6.39], [7.219, 9.412, 6.919], [8.988, 1.961, 7.99], [1.106, 10.364, 11.264], [3.185, 5.45, 16.069], [2.459, 2.173, 5.34], [8.832, 9.543, 7.02], [5.304, 3.762, 12.427], [4.62, 8.624, 10.995], [8.741, 6.125, 15.967], [1.564, 8.305, 12.796], [9.32, 8.074, 6.624], [2.61, 7.685, 8.709], [4.846, 8.746, 6.38], [6.202, 2.205, 7.64], [6.778, 5.261, 6.841], [8.577, 9.214, 11.162], [9.443, 6.507, 6.995], [0.121, 1.674, 9.86], [7.495, 4.181, 13.556], [1.699, 2.822, 7.831], [9.465, 6.393, 8.627], [7.808, 2.2, 5.589], [1.454, 2.788, 13.674], [4.41, 8.484, 13.633], [3.26, 8.761, 6.157], [7.942, 8.067, 10.204], [5.09, 1.649, 5.324], [9.194, 1.832, 6.365], [2.775, 1.618, 9.94], [1.17, 8.742, 11.354], [9.324, 9.931, 8.519], [8.877, 5.674, 11.072], [3.969, 6.852, 9.023], [2.619, 8.9, 7.634], [6.53, 4.688, 8.341], [2.845, 3.572, 14.08], [5.994, 3.624, 13.864], [3.077, 2.262, 8.467], [6.088, 8.315, 7.286], [6.265, 6.781, 6.796], [9.089, 6.905, 10.134], [1.312, 1.349, 14.41], [3.602, 1.123, 5.809], [6.245, 2.915, 10.17], [8.343, 5.433, 6.496], [1.749, 6.509, 7.997], [10.066, 8.276, 10.967], [4.01, 2.809, 16.266], [5.746, 3.326, 8.718], [9.344, 0.898, 9.242], [5.162, 7.457, 10.004], [5.972, 8.356, 8.919], [3.092, 10.142, 5.307], [4.138, 3.494, 8.567], [4.404, 9.473, 19.491], [0.559, 7.76, 21.439], [0.608, 9.511, 23.394], [6.684, 0.835, 17.546], [1.974, 9.509, 21.919], [9.311, 7.752, 17.944], [8.627, 2.446, 16.003], [7.222, 2.502, 21.938], [0.286, 7.755, 19.388], [5.811, 0.757, 21.449], [8.285, 2.55, 17.968], [4.484, 2.677, 19.371], [9.814, 4.253, 23.03], [3.788, 9.962, 15.856], [8.666, 9.507, 23.459], [0.32, 4.233, 19.334], [1.73, 6.123, 19.768], [8.334, 4.252, 21.651], [5.228, 4.653, 14.869], [7.222, 6.003, 21.937], [3.409, 9.507, 23.454], [8.668, 6.006, 23.459], [1.973, 2.508, 21.916], [6.749, 7.793, 17.678], [5.498, 7.718, 19.228], [4.439, 5.778, 19.042], [4.195, 0.736, 17.844], [7.226, 9.504, 21.933], [1.726, 9.422, 19.708], [4.03, 7.81, 17.632], [5.852, 2.502, 23.41], [5.807, 4.252, 21.451], [1.972, 6.009, 21.919], [3.088, 7.759, 21.635], [9.462, 4.266, 17.72], [8.337, 7.754, 21.646], [9.812, 7.755, 23.029], [5.717, 4.234, 19.387], [6.928, 6.058, 19.757], [5.808, 7.748, 21.45], [8.667, 2.502, 23.463], [9.814, 0.756, 23.028], [5.853, 6.001, 23.41], [2.975, 9.577, 17.978], [0.557, 4.258, 21.438], [5.565, 0.786, 19.354], [9.657, 9.514, 19.578], [10.735, 3.755, 14.008], [0.61, 2.508, 23.395], [5.257, 0.915, 15.968], [6.99, 2.426, 19.753], [4.556, 4.256, 23.031], [5.852, 9.505, 23.4], [2.751, 6.122, 17.912], [9.674, 5.959, 19.546], [3.091, 0.757, 21.633], [9.678, 2.513, 19.492], [4.556, 7.755, 23.031], [9.344, 0.728, 17.786], [6.911, 4.248, 17.778], [0.278, 0.74, 19.331], [3.087, 4.261, 21.635], [0.608, 6.006, 23.396], [8.209, 9.498, 18.036], [0.562, 0.762, 21.437], [4.557, 0.755, 23.03], [8.686, 9.362, 16.064], [1.636, 2.463, 19.841], [8.339, 0.755, 21.643], [8.254, 5.938, 18.002], [3.41, 2.508, 23.446], [3.41, 6.01, 23.451], [9.029, 4.221, 15.034], [8.107, 9.046, 12.697], [3.555, 0.124, 12.428], [6.383, 9.993, 14.907], [9.805, 0.641, 15.407], [2.815, 2.426, 18.046], [5.804, 2.109, 14.42], [1.744, 4.308, 17.907], [8.448, 0.814, 13.767], [1.398, 7.675, 17.59], [5.278, 7.99, 15.581], [2.381, 9.829, 14.144], [10.112, 7.843, 15.95], [6.058, 10.415, 12.389], [4.731, 1.846, 11.615], [6.974, 4.656, 11.339], [6.909, 9.571, 19.706], [1.575, 0.662, 17.772], [0.727, 9.44, 15.325]]}, "run_times": ["melt and quench of 2 cells with the learned potential PET-MAD, 64 runs (163 atoms): 2,431 to 6,362 s each on 4 vCPUs (AMD EPYC, Intel Xeon).", "r²SCAN relaxation, 128 runs (163 atoms): 152 to 1,458 s each on 16 vCPUs (AMD EPYC, Intel Xeon).", "HSE06 single point, 4 runs (163 atoms): 861 to 1,273 s each on 16 vCPUs (AMD EPYC, Intel Xeon)."]}